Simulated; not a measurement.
{"formula": "C5H11Cl2O3V", "space_group": "P-1", "property": "spin–orbit splittings at the band edges", "method": {"name": "r²SCAN with spin–orbit coupling", "program": "dft", "known_error": "In our tests on 11 semiconductors with no atom heavier than tellurium, r²SCAN's split-off energies were typically 5% under the measured ones (in Carrier and Wei, arXiv:cond-mat/0403409), while its gaps are usually too narrow, and its spin splittings have had only one test against measurement (Sakano et al., arXiv:1205.3005)."}, "notes": ["The bands, and so the gap, were made self-consistent with spin–orbit coupling, with no atom moved.", "The crystal has an inversion, which with time reversal keeps every level twofold, so no band's spins are split.", "Coordinates of k are in the reciprocal axes of the conventional cell.", "The remaining notes are on the crystal's structure and ground state.", "In a crystal of molecules, the gap in r²SCAN+rVV10 was typically 35 to 45% narrower than by G₀W₀ in our tests."], "caution": "The crystal's structure or ground state is in some doubt; see the notes after the results.", "structure": {"cell": {"a": 6.989, "b": 7.36, "c": 9.348, "alpha": 71.86, "beta": 81.4, "gamma": 76.87}, "sites": [["V", "2i", 0.1842, 0.0282, 0.3261], ["H", "2i", 0.0442, 0.6022, 0.1959], ["H", "2i", 0.1071, 0.571, 0.3814], ["H", "2i", 0.196, 0.9177, -0.001], ["H", "2i", 0.2455, 0.2656, 0.6002], ["H", "2i", 0.2648, 0.191, 0.7997], ["H", "2i", 0.303, 0.6849, 0.9771], ["H", "2i", 0.2996, 0.0135, 0.6996], ["H", "2i", 0.3899, 0.4522, 0.8074], ["H", "2i", 0.4573, 0.8414, 0.9867], ["H", "2i", 0.4297, 0.4064, 0.2085], ["H", "2i", 0.4703, 0.469, 0.3677], ["C", "2i", 0.1049, 0.6674, 0.2651], ["C", "2i", 0.2188, 0.1554, 0.7068], ["C", "2i", 0.3172, 0.7942, 0.0294], ["C", "2i", 0.3098, 0.7042, 0.1998], ["C", "2i", 0.4651, 0.5209, 0.2453], ["O", "2i", 0.0134, 0.1469, 0.7353], ["O", "2i", 0.3312, 0.117, 0.3835], ["O", "2i", 0.35, 0.8447, 0.2644], ["Cl", "2i", 0.1244, 0.2551, 0.1045], ["Cl", "2i", 0.1245, 0.8016, 0.5764]], "relaxed_in": "r²SCAN+rVV10", "starting_structure": "a measured one from the Crystallography Open Database"}, "values": {"r²SCAN_gap_without_the_coupling_eV": 2.31, "r²SCAN_gap_with_the_coupling_eV": 2.31, "valence_top_at": "near k = (0.42, 0.25, 0.17)", "conduction_bottom_at": "near k = (0.29, 0.21, 0)", "valence_spin_splitting_meV": 0, "valence_spin_splitting_coefficient_α_eV_Å": 0, "conduction_spin_splitting_meV": 0, "conduction_spin_splitting_coefficient_α_eV_Å": 0}, "ground_state": {"method": "r²SCAN+rVV10", "program": "dft", "energy_above_hull_meV_per_atom": 144, "magnetic_order": "none"}, "notes_on_the_results": {"notes": ["Without the coupling, neither edge is a threefold level that lies clear of the other bands, so no split-off energy is given.", "The remaining notes are on the crystal's structure and ground state.", "The crystal's relaxation moved far from the starting structure.", "Its volume ends 6% smaller and its cell's c ends 9% shorter than in the measured structure from which it began. The calculation leaves out thermal and zero-point expansion."]}, "run_times": {"this_property": ["r²SCAN single point, 2 runs (44 atoms): 8 s (100 k-points) and 10 s (24 k-points) on 16 vCPUs.", "r²SCAN single point with band energies, 3 runs (44 atoms, 24 k-points): from 5 s (bands at 15 k-points) to 22 s (bands at 92 k-points) on 16 vCPUs, summing to 42 s.", "r²SCAN+SOC single point with band energies (44 atoms, 24 k-points, with a search for the band edges over many further k-points): 24 s on 16 vCPUs (Intel Xeon).", "Together these used 22 vCPU-minutes."]}}